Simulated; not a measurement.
{"formula": "Cr2C", "space_group": "Pnnm", "property": "pair of antisites", "of": {"defect": "C and Cr on each other's sites", "ends_as": "another defect, in which an exchanged atom lies far from the site that it was given", "charge": 0}, "method": {"name": "r²SCAN supercell, relaxed in a fixed cell", "program": "dft", "known_error": "It wasn't checked against measurement; in our tests larger cells changed it by up to 0.52 eV, and may change it by more where the two atoms aren't neighbours or leave their sites."}, "notes": ["Two nearby atoms of unlike elements, from among C and Cr, were exchanged in an antiferromagnetic supercell of 72 atoms that repeats every 9.5 Å, and all atoms were relaxed in the fixed cell.", "The remaining notes are on the crystal's structure and ground state.", "r²SCAN puts the magnetic metals Cr, Fe and Co too low in energy beside many of their compounds, so one that has been made can seem unstable, most of all where that element is among its competing phases.", "r²SCAN can give a metal moments that are too large, or that the real one lacks, and can choose the wrong order."], "caution": "Some of these results are doubtful; see the notes after them.", "structure": {"cell": {"a": 4.53, "b": 4.77, "c": 2.941}, "sites": [["Cr", "4g", 0.2453, 0.3545, 0], ["C", "2a", 0, 0, 0]], "relaxed_in": "r²SCAN", "starting_structure": "a calculated one from the Alexandria database"}, "values": {"energy_to_exchange_two_nearby_atoms_eV": 6.1}, "ground_state": {"method": "r²SCAN", "program": "dft", "energy_above_hull_meV_per_atom": 13, "magnetic_order": "antiferromagnetic"}, "notes_on_the_results": {"notes": ["Those differ slightly, which adds to the error of any difference between the runs, and can by itself fail a check.", "The cheapest pair that stays exchanged is C–Cr (3.27 Å), whose exchange takes 6.10 eV.", "The exchanged Cr ends 1.8 Å and the exchanged C ends 1.1 Å from the site that it was given, so the energy is that of what the swap turns into, and not of a plain pair of antisites. The distances that shorten by 0.4 Å or more, to under 3.6 Å, are 2 Cr–Cr from 2.80 to 2.40 Å, 2 Cr–Cr from 3.75 to 2.45 Å, 2 C–Cr from 2.66 to 1.99 Å, 1 C–Cr from 3.27 to 2.05 Å, 2 C–Cr from 2.80 to 2.09 Å, 2 C–C from 1.99 to 1.50 Å and 15 more, which may include new bonds. In all, 1 C and 2 Cr move by 1.1 to 1.8 Å.", "The exchanged atoms' moments: Cr −1.9 μB, against −1.9 on its own site. Each is counted in a sphere whose size follows the atom's shortest bond, so part of a change can come from that. It has a net moment of 6.53 μB.", "A learned potential (PET-OMat) gave DFT its first guess, and found no other low minimum by pushing the atoms around this pair, leaving aside any in which it goes back. C–Cr (1.99 Å), C–Cr (2.02 Å) and C–Cr (3.75 Å) don't count, since on relaxing one of the two atoms goes back to its own site, or to another site of its element, or a like atom takes the site that it left. But the exchange of C–Cr (1.99 Å) then leaves another defect, with an atom of C 1.9 Å from the nearest C site. That takes only about 2.9 eV, on the relaxation's k-points and with no further check, so the crystal may disorder more easily than its swap suggests. A further pair was relaxed only with that potential, which puts C–Cr (3.57 Å) higher, though it can misrank them. The relaxation kept any symmetry that the pair has, which may be all that stops its atoms from going back.", "The remaining notes are on the crystal's structure and ground state.", "Another structure of this formula, one built by analogy with a form of V₂C, in space group Pbcn, lies 8 meV per atom below the crystal."]}, "run_times": {"this_property": ["The learned potential PET-OMat, relaxations of a supercell with an antisite pair, 2 runs (72 atoms): 37 s (2 defect positions) and 1.8 min (3 defect positions) on 16 vCPUs.", "r²SCAN relaxation in a fixed cell, 4 runs (72 atoms, 3×3×3 k-mesh, spin-polarised): from 2.2 min (5 steps) to 13 min (14 steps) on 16 vCPUs (Intel Xeon), summing to 38 min.", "r²SCAN single point, 6 runs (spin-polarised): from 21 s (6 atoms, 2,304 k-points) to 26 min (72 atoms, 192 k-points) on 16 vCPUs (Intel Xeon), summing to 40 min.", "r²SCAN single point (6 atoms, 324 k-points, spin-polarised): 16 s on 4 vCPUs (Intel Xeon).", "r²SCAN relaxation in a fixed cell, with its SCF unconverged (72 atoms, 3×3×3 k-mesh, spin-polarised): 47 min on 16 vCPUs (Intel Xeon).", "r²SCAN relaxation in a fixed cell (72 atoms, 3×3×3 k-mesh, spin-polarised, 7 steps): 94 min on 32 vCPUs (Intel Xeon).", "Together these used 84 vCPU-hours.", "Its runs, timed or not, include those on the perfect crystal."]}}